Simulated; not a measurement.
{"formula": "AlPO4", "space_group": "C222_1", "property": "effective masses", "method": {"name": "r²SCAN without spin–orbit coupling or phonons, as the bare bands' conductivity masses, averaged over each edge's carriers at 300 K", "program": "The DFT code and BoltzTraP2 26.3.1", "known_error": "We have no test on bands as narrow as its holes', whose masses depend strongly on the functional, and whose real carriers often hop as small polarons, while in our tests the electrons' masses of 12 semiconductors were 8% off HSE06's."}, "notes": ["A carrier's mass is the harmonic mean over directions.", "The distance to the next band is the least at one k-point, among the states within 0.1 eV of the edge.", "A density-of-states mass gives the effective density of states at 300 K, and can lie under the conductivity mass where a band isn't parabolic.", "The remaining notes are on the crystal's structure and ground state.", "The gap in r²SCAN is typically 20 to 30% too narrow, by our tests."], "caution": "The crystal's structure or ground state is in some doubt; see the notes after the results.", "values": {"electron_mass_mₑ": 0.55, "electron_masses_by_direction_mₑ": {"along c": 0.55, "along a": 0.56, "along b": 0.56}, "electron_density_of_states_mass_mₑ": 0.55, "effective_density_of_conduction_states_at_300_K_per_cm3": 1e+19, "conduction_bottom_at": "Γ", "distance_to_the_next_conduction_band_eV": 2.6, "hole_mass_mₑ": 3.2, "hole_masses_by_direction_mₑ": {"along c": 2.8, "along a": 3.3, "along b": 3.6}, "hole_density_of_states_mass_mₑ": 2.8, "effective_density_of_valence_states_at_300_K_per_cm3": 1.2e+20, "valence_top_at": "Γ", "distance_to_the_next_valence_band_eV": 0.21}, "structure": {"cell": {"a": 7.096, "b": 7.111, "c": 6.996}, "sites": [["Al", "4a", 0.1974, 0, 0], ["P", "4b", 0, 0.3043, 0.25], ["O", "8c", 0.0541, 0.1828, 0.0784], ["O", "8c", 0.1662, 0.4286, 0.3067]], "relaxed_in": "r²SCAN", "starting_structure": "a calculated one from the Materials Project"}, "ground_state": {"method": "r²SCAN", "program": "dft", "energy_above_hull_meV_per_atom": 8, "magnetic_order": "none"}, "notes_on_the_results": {"notes": ["The remaining notes are on the crystal's structure and ground state.", "The crystal lies 8 meV per atom above another structure of this formula, a measured one (COD 9010367) in space group P3_121."]}, "run_times": {"this_property": ["r²SCAN single point with band energies (12 atoms, 72 k-points, bands at 62 k-points): 17 s on 4 vCPUs (AMD EPYC).", "r²SCAN single point with band energies, 4 runs (12 atoms, 72 k-points): from 9 s (bands at 320 k-points) to 17 s (bands at 193 k-points) on 16 vCPUs (AMD EPYC), summing to 56 s.", "BoltzTraP2, band interpolation and Boltzmann transport (12 atoms, 5 bands, 490 irreducible k-points): 6 s on 4 vCPUs (Intel Xeon).", "Together these used 16 vCPU-minutes."]}}